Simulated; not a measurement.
{"formula": "VOF2", "space_group": "P1", "property": "band gap", "method": {"name": "HSE06, without phonons or spin–orbit coupling", "program": "dft", "known_error": "In our tests on seven magnetic oxides of Ti or V, HSE06's gap was 0.9 to 2.2 eV wider than the measured one."}, "notes": ["The least direct gap is taken within one spin.", "HSE06 can hold up moments and open a false gap in a compound that is really a metal, as many with one d electron or a mixed valence are.", "Coordinates of k are in the reciprocal axes of the conventional cell.", "The remaining notes are on the crystal's structure and ground state.", "r²SCAN+U can choose the wrong magnetic order, or give one to a crystal that really has none."], "caution": "The crystal's structure or ground state is in some doubt; see the notes after the results.", "structure": {"cell": {"a": 5.136, "b": 5.128, "c": 13.11, "alpha": 90.09, "beta": 90.34, "gamma": 119.9}, "sites": [["V", "1a", 0, 0, 0], ["V", "1a", 0.0142, -0.0019, 0.4939], ["V", "1a", 0.3268, 0.7071, 0.3278], ["V", "1a", 0.3669, 0.6686, 0.8375], ["V", "1a", 0.628, 0.327, 0.1631], ["V", "1a", 0.7344, 0.3616, 0.6661], ["O", "1a", -0.0092, 0.5724, 0.7501], ["O", "1a", 0.0774, 0.7757, 0.4196], ["O", "1a", 0.3488, 0.2581, 0.0862], ["O", "1a", 0.411, -0.0044, 0.2524], ["O", "1a", 0.6521, 0.7494, 0.914], ["O", "1a", 0.9156, 0.2686, 0.5856], ["F", "1a", 0.0665, 0.3317, 0.9157], ["F", "1a", 0.2543, 0.9297, 0.9134], ["F", "1a", 0.2509, 0.3582, 0.4174], ["F", "1a", 0.3376, 0.106, 0.5858], ["F", "1a", 0.4108, 0.4056, 0.7472], ["F", "1a", 0.5805, -0.0019, 0.7422], ["F", "1a", 0.5965, 0.5976, 0.2565], ["F", "1a", 0.6553, 0.9356, 0.4223], ["F", "1a", 0.7469, 0.0758, 0.0867], ["F", "1a", 0.7469, 0.6807, 0.5886], ["F", "1a", 0.9349, 0.6725, 0.0865], ["F", "1a", 0.9933, 0.4112, 0.2503]], "relaxed_in": "r²SCAN+U (U = 1 eV on V)", "starting_structure": "a calculated one from the Materials Project"}, "values": {"band_gap_eV": 2.41, "gap_type": "indirect, but nearly direct", "valence_top_at": "zone-boundary point k = (0.5, 0, −0.5)", "conduction_bottom_at": "Γ", "least_direct_gap_eV": 2.43, "least_direct_gap_at": "zone-boundary point k = (0.5, 0, −0.5)", "sizes_of_the_largest_moments_within_atomic_spheres_μB": {"V": 1.44, "O": 0.16}}, "ground_state": {"method": "r²SCAN+U", "program": "dft", "energy_above_hull_meV_per_atom": 26, "band_gap_eV": 1.31, "magnetic_order": "ferromagnetic", "kind_of_order_is_decided_in_this_method": false}, "notes_on_the_results": {"notes": ["Both edges belong to the majority spin.", "The remaining notes are on the crystal's structure and ground state.", "The crystal lies 26 meV per atom above another structure of this formula, one from our own calculations in space group Cc.", "The magnetic order is undecided, since the lowest states are too close to rank with confidence."]}, "run_times": {"this_property": ["HSE06 single point with band energies (24 atoms, 24 k-points, bands at 5 k-points, spin-polarised): 3.0 min on 16 vCPUs (AMD EPYC)."]}}